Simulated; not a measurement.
{"formula": "La2Zn4GaGe3", "space_group": "P-4m2", "property": "relaxed structure and formation energy", "method": {"name": "r²SCAN", "program": "dft", "known_error": "On alloys and other crystals with few anions or none in our tests, it missed measured formation enthalpies by 0.05 eV per atom and volumes by 1.5% on average. Its competing phases and elements may have used any of our builds. Put on one zero, their energies agreed within 0.13 meV per atom in nine of ten, but about one magnetic run in fifty ended in another state."}, "notes": ["A learned potential took the relaxation's first steps, and DFT finished it. No distortion of lower symmetry was looked for, except any that an order of spins or orbitals brings, so the crystal may be unstable against one.", "The hull is built from a list of measured and predicted phases of these elements, in the same method. Most of those were relaxed by a learned potential and then loosely by DFT, which in a few left the potential's cell as it was.", "The states at the Fermi level are averaged over about 0.1 eV.", "A label such as Zn1 counts that element's sites, in the structure's order.", "Our list of phases has no other structure of this formula, so none was compared."], "structure": {"cell": {"a": 4.376, "c": 10.272}, "sites": [["La", "2g", 0, 0.5, 0.2542], ["Zn", "1a", 0, 0, 0], ["Zn", "1b", 0.5, 0.5, 0], ["Zn", "2g", 0, 0.5, 0.627], ["Ga", "1c", 0.5, 0.5, 0.5], ["Ge", "1d", 0, 0, 0.5], ["Ge", "2g", 0, 0.5, 0.8657]], "relaxed_in": "r²SCAN", "before_relaxation": {"source": "a calculated one from the Alexandria database", "space_group": "P-4m2", "cell": {"a": 4.385, "c": 10.441}, "sites": [["La", "2g", 0, 0.5, 0.2536], ["Zn", "1a", 0, 0, 0], ["Zn", "1b", 0.5, 0.5, 0], ["Zn", "2g", 0, 0.5, 0.6284], ["Ga", "1c", 0.5, 0.5, 0.5], ["Ge", "1d", 0, 0, 0.5], ["Ge", "2g", 0, 0.5, 0.8648]]}}, "values": {"formation_energy_eV_per_atom": -0.544, "energy_above_hull_meV_per_atom": 15, "cohesive_energy_eV_per_atom": 3.37, "band_gap_eV": 0.0, "states_at_fermi_level_per_eV_per_atom": 0.18, "unenhanced_sommerfeld_coefficient_mJ_per_K2_per_mol_of_atoms": 0.42, "density_g_per_cm3": 6.98, "volume_Å3_per_atom": 19.67, "magnetic_order": "none", "dimensions_of_bonding": 3, "is_polar": false, "nearest_neighbours_Å": {"Zn–Ge": 2.45, "Zn–Ga": 2.55, "La–Zn": 3.33}, "neighbours": {"La": "8 Zn (4 at 3.33 and 4 at 3.41 Å), 6 Ge (4 at 3.33 and 2 at 3.34 Å) and 2 Ga at 3.34 Å [1 more Ge at 3.99 Å]", "Zn1 and Zn2": "4 Ge at 2.59 Å, 4 Zn at 3.09 Å and 4 La at 3.41 Å", "Zn3": "3 Ge (1 at 2.45 and 2 at 2.55 Å), 2 Ga at 2.55 Å and 4 La at 3.33 Å", "Ga": "4 Zn at 2.55 Å, 4 Ge at 3.09 Å and 4 La at 3.34 Å", "Ge1": "4 Zn at 2.55 Å, 4 Ga at 3.09 Å and 4 La at 3.34 Å", "Ge2": "5 Zn (1 at 2.45 and 4 at 2.59 Å) and 4 La at 3.33 Å [1 more La at 3.99 Å]"}, "lowest_mixture_of_other_formulas": [{"formula": "LaZn2GaGe", "space_group": "P4/nmm", "share_of_atoms": 0.375, "formation_energy_eV_per_atom": -0.58, "structure_is_by_analogy": true}, {"formula": "La2Zn6Ge3", "space_group": "P-62m", "share_of_atoms": 0.367, "formation_energy_eV_per_atom": -0.513, "structure_is_from": "the Materials Project"}, {"formula": "La2Zn3Ge6", "space_group": "Cmcm", "share_of_atoms": 0.183, "formation_energy_eV_per_atom": -0.484, "structure_is_from": "the Materials Project"}, {"formula": "LaGaGe", "space_group": "P3m1", "share_of_atoms": 0.075, "formation_energy_eV_per_atom": -0.86, "structure_is_from": "Alexandria"}], "energy_above_that_mixture_meV_per_atom": 15}, "notes_on_the_results": {"notes": ["The formation energy is relative to double hcp La, hcp Zn, α-Ga and diamond Ge.", "The relaxed crystal is itself among the listed phases, one from Alexandria.", "No lower state came from starting with parallel spins."]}, "run_times": {"relaxation_and_ground_state": ["The learned potential PET-MAD, first guess at the structure, which DFT may not use (10 atoms): 12 s on 4 vCPUs (AMD EPYC).", "r²SCAN single point, 5 runs (10 atoms): from 13 s (192 k-points, light settings) to 23 s (192 k-points, spin-polarised, light settings) on 4 vCPUs (AMD EPYC), summing to 86 s.", "r²SCAN relaxation (10 atoms, 196 k-points, 5 steps): 23 s on 4 vCPUs (AMD EPYC).", "r²SCAN relaxation (10 atoms, 432 k-points, 5 steps): 17 s on 16 vCPUs (AMD EPYC).", "r²SCAN single point with band energies (10 atoms, 256 k-points, bands at 115 k-points): 15 s on 16 vCPUs (AMD EPYC).", "Together these used 17 vCPU-minutes."]}}